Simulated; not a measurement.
{"formula": "SbO2", "space_group": "Pna2_1", "property": "Raman spectrum", "method": {"name": "harmonic modes at Γ, from force constants, Born charges and Raman tensors by perturbation theory in r²SCAN, with Placzek's formula for a powder's areas at 532 nm and 300 K, off resonance", "program": "The DFT code, with our own scripts for the modes, their symmetries and their areas", "known_error": "In our tests on 40 insulators, half of 110 measured Raman lines were met within 1.4%, and nine in ten within 7%; the line of largest area was the one that is measured strongest in 8 of 10 crystals (whose spectra we took from memory), and no efficiency was set against a measured one."}, "notes": ["Strongest means of largest area. Widths aren't calculated, and a narrow line may stand taller.", "Only a few kinds of bond are examined in naming a mode's motion, so it may also stretch others.", "Stability away from Γ wasn't calculated.", "The values leave out spin–orbit coupling.", "The remaining notes are on the crystal's structure and ground state.", "The gap in r²SCAN is typically 20 to 30% too narrow, by our tests."], "caution": "Some of these results are doubtful; see the notes after them.", "values": {"lines_allowed_by_symmetry": 69, "strongest_line_cm-1": 201, "strongest_line_percent_of_area": 35, "strongest_line_efficiency_1e-9_per_cm_per_sr": 600, "total_efficiency_1e-9_per_cm_per_sr": 1700, "lines": [{"frequency_cm-1": 55, "symmetry": "A2", "area_percent_of_strongest": 8, "kinetic_energy_and_motion": "Sb 85%"}, {"frequency_cm-1": 65, "symmetry": "A1", "area_percent_of_strongest": 6, "kinetic_energy_and_motion": "Sb 87%"}, {"frequency_cm-1": 78, "symmetry": "B2", "area_percent_of_strongest": 38, "kinetic_energy_and_motion": "Sb 99%"}, {"frequency_cm-1": 85, "symmetry": "A1", "area_percent_of_strongest": 1, "kinetic_energy_and_motion": "Sb 78%, O 22%"}, {"frequency_cm-1": 92, "symmetry": "B1", "area_percent_of_strongest": 7, "kinetic_energy_and_motion": "Sb 68%, O 32%"}, {"frequency_cm-1": 103, "symmetry": "A2", "area_percent_of_strongest": 3, "kinetic_energy_and_motion": "Sb 86%"}, {"frequency_cm-1": 107, "symmetry": "A2", "area_percent_of_strongest": 1, "kinetic_energy_and_motion": "Sb 90%"}, {"frequency_cm-1": 117, "symmetry": "B1", "area_percent_of_strongest": "<1", "kinetic_energy_and_motion": "O 76%, Sb 24%"}, {"frequency_cm-1": 130, "symmetry": "A1", "area_percent_of_strongest": 2, "kinetic_energy_and_motion": "O 89%"}, {"frequency_cm-1": 137, "symmetry": "B2", "area_percent_of_strongest": 1, "kinetic_energy_and_motion": "Sb 86%"}, {"frequency_cm-1": 143, "symmetry": "B1", "area_percent_of_strongest": "<1", "kinetic_energy_and_motion": "Sb 84%, O 16%"}, {"frequency_cm-1": 145, "symmetry": "A2", "area_percent_of_strongest": 6, "kinetic_energy_and_motion": "Sb 93%"}, {"frequency_cm-1": 179, "symmetry": "B1", "area_percent_of_strongest": "<1", "kinetic_energy_and_motion": "Sb 81%, O 19%"}, {"frequency_cm-1": 180, "symmetry": "A1", "area_percent_of_strongest": 3, "kinetic_energy_and_motion": "Sb 54%, O 46%"}, {"frequency_cm-1": 191, "symmetry": "B2", "area_percent_of_strongest": 5, "kinetic_energy_and_motion": "Sb 90%"}, {"frequency_cm-1": 198, "symmetry": "B1", "area_percent_of_strongest": 1, "kinetic_energy_and_motion": "Sb 75%, O 25%"}, {"frequency_cm-1": 201, "symmetry": "A1", "area_percent_of_strongest": 100, "kinetic_energy_and_motion": "Sb 89%"}, {"frequency_cm-1": 214, "symmetry": "B2", "area_percent_of_strongest": "<1", "kinetic_energy_and_motion": "Sb 86%"}, {"frequency_cm-1": 218, "symmetry": "A1", "area_percent_of_strongest": 1, "kinetic_energy_and_motion": "O 85%"}, {"frequency_cm-1": 223, "symmetry": "A2", "area_percent_of_strongest": 3, "kinetic_energy_and_motion": "O 70%, Sb 30%"}, {"frequency_cm-1": 224, "symmetry": "B1", "area_percent_of_strongest": 1, "kinetic_energy_and_motion": "O 84%, Sb 16%"}, {"frequency_cm-1": 234, "symmetry": "B2", "area_percent_of_strongest": 2, "kinetic_energy_and_motion": "O 81%, Sb 19%"}, {"frequency_cm-1": 238, "symmetry": "A2", "area_percent_of_strongest": "<1", "kinetic_energy_and_motion": "O 83%, Sb 17%"}, {"frequency_cm-1": 243, "symmetry": "B2", "area_percent_of_strongest": "<1", "kinetic_energy_and_motion": "O 83%, Sb 17%"}, {"frequency_cm-1": 261, "symmetry": "A2", "area_percent_of_strongest": 8, "kinetic_energy_and_motion": "Sb 72%, O 28%"}, {"frequency_cm-1": 262, "symmetry": "B1", "area_percent_of_strongest": "<1", "kinetic_energy_and_motion": "O 75%, Sb 25%"}, {"frequency_cm-1": 266, "symmetry": "A1", "area_percent_of_strongest": "<1", "kinetic_energy_and_motion": "O 89%"}, {"frequency_cm-1": 270, "symmetry": "A1", "area_percent_of_strongest": 1, "kinetic_energy_and_motion": "O 75%, Sb 25%"}, {"frequency_cm-1": 281, "symmetry": "A2", "area_percent_of_strongest": 1, "kinetic_energy_and_motion": "Sb 70%, O 30%"}, {"frequency_cm-1": 282, "symmetry": "B2", "area_percent_of_strongest": "<1", "kinetic_energy_and_motion": "Sb 52%, O 48%"}, {"frequency_cm-1": 283, "symmetry": "A1", "area_percent_of_strongest": "<1", "kinetic_energy_and_motion": "Sb 78%, O 22%"}, {"frequency_cm-1": 284, "symmetry": "B1", "area_percent_of_strongest": "<1", "kinetic_energy_and_motion": "O 90%"}, {"frequency_cm-1": 297, "symmetry": "B1", "area_percent_of_strongest": "<1", "kinetic_energy_and_motion": "Sb 78%, O 22%"}, {"frequency_cm-1": 304, "symmetry": "B2", "area_percent_of_strongest": "<1", "kinetic_energy_and_motion": "O 95%"}, {"frequency_cm-1": 319, "symmetry": "A2", "area_percent_of_strongest": "<1", "kinetic_energy_and_motion": "O 91%"}, {"frequency_cm-1": 338, "symmetry": "B1", "area_percent_of_strongest": "<1", "kinetic_energy_and_motion": "O 86%; stretches Sb–O"}, {"frequency_cm-1": 348, "symmetry": "B2", "area_percent_of_strongest": 1, "kinetic_energy_and_motion": "O 83%, Sb 17%"}, {"frequency_cm-1": 348, "symmetry": "A2", "area_percent_of_strongest": "<1", "kinetic_energy_and_motion": "O 93%"}, {"frequency_cm-1": 356, "symmetry": "A1", "area_percent_of_strongest": "<1", "kinetic_energy_and_motion": "O 79%, Sb 21%; stretches Sb–O"}, {"frequency_cm-1": 396, "symmetry": "A1", "area_percent_of_strongest": 40, "kinetic_energy_and_motion": "O 98%"}, {"frequency_cm-1": 410, "symmetry": "A2", "area_percent_of_strongest": "<1", "kinetic_energy_and_motion": "O 82%, Sb 18%"}, {"frequency_cm-1": 411, "symmetry": "B2", "area_percent_of_strongest": 6, "kinetic_energy_and_motion": "O 81%, Sb 19%"}, {"frequency_cm-1": 420, "symmetry": "A1", "area_percent_of_strongest": 1, "kinetic_energy_and_motion": "O 65%, Sb 35%"}, {"frequency_cm-1": 424, "symmetry": "B2", "area_percent_of_strongest": "<1", "kinetic_energy_and_motion": "O 88%"}, {"frequency_cm-1": 427, "symmetry": "B1", "area_percent_of_strongest": "<1", "kinetic_energy_and_motion": "O 97%"}, {"frequency_cm-1": 431, "symmetry": "A2", "area_percent_of_strongest": "<1", "kinetic_energy_and_motion": "O 99%"}, {"frequency_cm-1": 451, "symmetry": "B1", "area_percent_of_strongest": "<1", "kinetic_energy_and_motion": "O 99%; stretches Sb–O"}, {"frequency_cm-1": 461, "symmetry": "A1", "area_percent_of_strongest": 14, "kinetic_energy_and_motion": "O 99%; stretches Sb–O"}, {"frequency_cm-1": 464, "symmetry": "A2", "area_percent_of_strongest": "<1", "kinetic_energy_and_motion": "O 96%; stretches Sb–O"}, {"frequency_cm-1": 468, "symmetry": "B2", "area_percent_of_strongest": "<1", "kinetic_energy_and_motion": "O 97%; stretches Sb–O"}, {"frequency_cm-1": 483, "symmetry": "A2", "area_percent_of_strongest": "<1", "kinetic_energy_and_motion": "O 96%; stretches Sb–O"}, {"frequency_cm-1": 491, "symmetry": "B2", "area_percent_of_strongest": "<1", "kinetic_energy_and_motion": "O 97%; stretches Sb–O"}, {"frequency_cm-1": 519, "symmetry": "B1", "area_percent_of_strongest": "<1", "kinetic_energy_and_motion": "O 79%, Sb 21%"}, {"frequency_cm-1": 579, "symmetry": "A1", "area_percent_of_strongest": "<1", "kinetic_energy_and_motion": "O 98%; stretches Sb–O"}, {"frequency_cm-1": 599, "symmetry": "A2", "area_percent_of_strongest": "<1", "kinetic_energy_and_motion": "O 95%; stretches Sb–O"}, {"frequency_cm-1": 599, "symmetry": "B2", "area_percent_of_strongest": 2, "kinetic_energy_and_motion": "O 98%; stretches Sb–O"}, {"frequency_cm-1": 602, "symmetry": "B1", "area_percent_of_strongest": "<1", "kinetic_energy_and_motion": "O 98%; stretches Sb–O"}, {"frequency_cm-1": 616, "symmetry": "A1", "area_percent_of_strongest": "<1", "kinetic_energy_and_motion": "O 97%; stretches Sb–O"}, {"frequency_cm-1": 631, "symmetry": "B2", "area_percent_of_strongest": "<1", "kinetic_energy_and_motion": "O 96%; stretches Sb–O"}, {"frequency_cm-1": 640, "symmetry": "A2", "area_percent_of_strongest": 1, "kinetic_energy_and_motion": "O 96%; stretches Sb–O"}, {"frequency_cm-1": 678, "symmetry": "B1", "area_percent_of_strongest": "<1", "kinetic_energy_and_motion": "O 94%; stretches Sb–O"}, {"frequency_cm-1": 703, "symmetry": "A1", "area_percent_of_strongest": 1, "kinetic_energy_and_motion": "O 96%; stretches Sb–O"}, {"frequency_cm-1": 718, "symmetry": "B1", "area_percent_of_strongest": "<1", "kinetic_energy_and_motion": "O 93%; stretches Sb–O"}, {"frequency_cm-1": 728, "symmetry": "A1", "area_percent_of_strongest": "<1", "kinetic_energy_and_motion": "O 96%; stretches Sb–O"}, {"frequency_cm-1": 737, "symmetry": "B2", "area_percent_of_strongest": "<1", "kinetic_energy_and_motion": "O 94%; stretches Sb–O"}, {"frequency_cm-1": 738, "symmetry": "B1", "area_percent_of_strongest": "<1", "kinetic_energy_and_motion": "O 93%; stretches Sb–O"}, {"frequency_cm-1": 738, "symmetry": "A2", "area_percent_of_strongest": "<1", "kinetic_energy_and_motion": "O 95%; stretches Sb–O"}, {"frequency_cm-1": 808, "symmetry": "A2", "area_percent_of_strongest": "<1", "kinetic_energy_and_motion": "O 100%; stretches Sb–O"}, {"frequency_cm-1": 809, "symmetry": "B2", "area_percent_of_strongest": 1, "kinetic_energy_and_motion": "O 100%; stretches Sb–O"}], "optical_modes_by_where_symmetry_allows_them": {"Raman": "18A2", "Raman and infrared": "17A1 + 17B1 + 17B2"}, "mean_electronic_permittivity": 4.8}, "structure": {"cell": {"a": 5.458, "b": 4.839, "c": 11.852}, "sites": [["Sb", "4a", 0.0228, 0.0378, 0], ["Sb", "4a", 0.1303, 0.5011, 0.2485], ["O", "4a", 0.0772, 0.8011, 0.8051], ["O", "4a", 0.1502, 0.6658, 0.4064], ["O", "4a", 0.1537, 0.2976, 0.6925], ["O", "4a", 0.1811, 0.34, 0.0942]], "relaxed_in": "r²SCAN", "starting_structure": "a measured one from the Crystallography Open Database"}, "ground_state": {"method": "r²SCAN", "program": "dft", "energy_above_hull_meV_per_atom": 0, "magnetic_order": "none"}, "notes_on_the_results": {"notes": ["In the vibration at 201 cm⁻¹, with the largest move of an atom taken as 0.1 Å, the first-order changes of length include +0.01 to +0.06 Å for Sb–O (1.95 to 2.25 Å long, and changing most at 2.04).", "For the three strongest lines, the sites with at least 15% of the kinetic energy are: Sb1 (87%) in the A1 line at 201 cm⁻¹; O1 (39%) and O3 (37%) in the A1 line at 396 cm⁻¹; Sb1 (97%) in the B2 line at 78 cm⁻¹. An element's sites are numbered in the structure's order.", "With a least direct gap of only 2.65 eV in r²SCAN, the Raman strengths are rough, and in our test a gap of 1.2 eV gave ZnO the wrong strongest line. They grow fast as a gap narrows, so any error in the gap shows in them, and a laser of 2.33 eV that is near the real gap, or above it, gives other strengths, by resonance.", "Polar modes are given at their transverse frequencies, with only the Raman area that is scattered within about 15 cm⁻¹ of those. Their longitudinal and oblique waves scatter at other frequencies, up to 814 cm⁻¹, and are left out of the lines, the total and the shares."]}, "run_times": {"this_property": ["r²SCAN DFPT Γ-point phonons, permittivity and Born charges with their ground state (24 atoms, 48 k-points, further k-points of its own for the field's response): 94 s on 16 vCPUs (AMD EPYC).", "r²SCAN DFPT Raman tensors and χ⁽²⁾ with their ground state (24 atoms, 50 k-points, further k-points of its own for the field's response): 2.4 min on 16 vCPUs (AMD EPYC).", "Together these used 63 vCPU-minutes."]}}